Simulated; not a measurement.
{"property": "core-level binding energies and their shifts (XPS)", "surface": "hydroxylated wurtzite ZnO(10-10), with 3.0 terminal OH, 3.0 bridging OH and 3.0 H₂O per nm²", "species": "EtSH (ethanethiol), after a reaction on the surface. It is split into C2H5S (bonded to the surface's Zn) and H2O (with OH from the slab, with no bond to the surface). Within the adsorbate 1 S–H bond opened. Within the slab 1 Zn–O and 1 O–H bonds opened and 1 O–H bond formed.", "structure_from": "r²SCAN+rVV10 in our DFT code relaxed it, after a search with a learned potential. That search was for the whole adsorbate and met this product on the way, so other products may lie lower, and the barrier to it wasn't calculated. In that functional it lies at -0.94 eV from the clean slab and the free adsorbate.", "series": ["Core levels of the products of the adsorption of ethyl compounds, EtX, on hydroxylated wurtzite ZnO(10-10), with 3.0 terminal OH, 3.0 bridging OH and 3.0 H₂O per nm², changing the head group X", "Core levels of the products of the adsorption of EtSH on wurtzite ZnO(10-10), changing how the surface is ended"], "slab": "The slab was cut from the bulk crystal, with 4 bilayers, of which the lowest 2 are held. Water was partly split on it, at places that were sought with the learned potential PET-MAD and ranked in r²SCAN+rVV10. Its back has the same ending, which is held too. Here its cell has 38 H, 80 O, 64 Zn, 2 C and S in all, on 1.34 nm², which makes 0.75 of the added species per nm².", "definition": "A binding energy is the energy that takes one electron out of that atom's core shell, with the other electrons relaxed and the nuclei held, as in the main line of an X-ray photoelectron spectrum (XPS). It counts from the clean face's vacuum level, with the substrate's own lines held where they are on the clean face, as spectra are aligned in practice. A measured spectrum counts from the sample's Fermi level, and so lies several eV lower, so it's the distances between the lines here, the substrate's included, that compare with one. A shift is this line less the other, so that a positive one is a higher binding energy. Its initial-state part is the change in the depth of the shell's Kohn–Sham level without a hole, and its final-state part is the rest, which is negative where the hole is better screened. Satellites, multiplets and vibrations are left out.", "method": "Plane-wave PAW DFT in VASP 6.6.1, in r²SCAN, HSE06 and PBEsol, all on that one structure, with a cutoff of 450 eV, real-space projectors, Gaussian smearing of 0.05 eV, the Γ point, and the Coulomb kernel cut off across the vacuum. The PAW files are H, O, Zn, C and S_GW. Each energy is the difference of two self-consistent total energies, with and without the hole (ΔSCF). The hole is spherical and has no spin, and the rest of the core is frozen. The runs have no spin. The electron leaves the slab. Our own classical correction turns the thin slab, with a hole in every cell, into a thick solid with one hole. It treats the hole as a charge in a layered dielectric (after Komsa and Pasquarello, Phys. Rev. Lett. 110, 095505, 2013), whose permittivity is the slab's own answer to a field in r²SCAN. With a hole the bands' fillings are held, with few or no empty bands, so VASP's warnings of too few bands and of their order are expected. The energy is minimised until a step gains under 3 meV, or for at most 16 steps (twice, if those still gain over 30), in PBEsol from the ground state's orbitals, and then in each other functional from the last one's. That aims at the state which grows out of the ground state, though where the hole pulls an empty level down, electrons can drift into it. Charges are Bader's, from critic2, and count the hole's own. They're only a rough guide to a shift, since a hole makes its atom's basin swell, and the border between two atoms of one element moves easily. So a species' gain of Bader electrons overstates what the hole draws from the slab, most of all where its atom is bonded to the surface. A bond here is a distance within about 0.4 Å of the sum of two covalent radii.", "scale": "The calculation gives only differences, so each functional is made to match one measured line of each element, which no shift depends on: S 2p3/2 at 170.2 eV in H2S gas (as given by Jolly, 1980); C 1s at 290.84 eV in CH4 gas (as given by Wang and Chong, 2025); Zn 2p3/2 at 1021.8 eV from the Fermi level in zinc (as given by the X-Ray Data Booklet), with HSE06 made to match r²SCAN on ZnMe2 gas instead; O 1s at 539.9 eV in H2O gas (as given by Ozaki et al., 2016). ", "known_errors": "Our lab check was on OH, water and small molecules on oxides, half of them on TiO₂. r²SCAN missed 14 measured shifts between two lines of one element in one sample by 0.30 eV on average, or 11% of their mean size (HSE06 by 0.31 eV and PBEsol by 0.29 eV), and by 1.1 at most, and had the right sign in 14 of the 14 of 0.2 eV or more. It missed 4 distances between lines of unlike elements by 0.34 eV on average, or 0.16% (HSE06 by 0.26 eV and PBEsol by 0.53 eV), and by 0.5 at most. That met our own marks. It had no case like this one, with such a species on this sort of substrate, so these values' errors may be larger. The scale of Zn is set in a metallic crystal, and carries over to other materials less well. On such scales r²SCAN's binding energies of gases were off from measurements by -0.1 to +0.1 eV for Sn, -1.2 to -0.3 eV for Ti, -1.1 to -0.3 eV for Cr, +0.3 to +0.4 eV for Fe and +0.2 to +0.9 eV for Co (at most 0.3%), and no other element was tested. A distance between such a line and another element's has that error too, and shifts between like compounds should be surer. On the molecules by which we chose the PAW files, r²SCAN's shifts differed on average from those of all-electron PySCF, whose whole core relaxes, by 0.29 eV for S (6%; 6 molecules; 0.05 eV in the final-state part alone), 0.05 eV for C (1%; 10 molecules; 0.03 eV in the final-state part alone), 0.14 eV for Zn (6%; 3 molecules; 0.29 eV in the final-state part alone) and 0.03 eV for O (2%; 8 molecules; 0.05 eV in the final-state part alone). In tests on a few insulators and semiconductors, a line moved by 0.03 eV on average and 0.16 at most with the holes twice as far apart, at the same coverage (21 holes, in PBEsol); by 0.03 eV on average and 0.10 at most with a thicker slab (9 holes, in PBEsol); by 0.01 eV on average and 0.08 at most with a finer k-mesh (15 holes, in PBEsol); by 0.03 eV on average and 0.13 at most with a cutoff of 600 eV and exact projectors (9 holes, in r²SCAN). Between our thin slabs of one compound, the distance of the substrate's own lines from each other varies by up to about 0.4 eV (0.7 in SrTiO₃). No shift of a surface species from a free molecule was checked against measurements, and such a one also has the error of the face's vacuum level. The lines are for this coverage, and include the field of the species in the other cells. In three PBEsol tests outside metals, a quarter of the coverage moved a line by 0.14 to 0.37 eV, or 14 to 27% of the species' change to the vacuum level. A line also depends on its structure: bonds 0.02 Å shorter moved one molecule's Hf 4f by 0.22 eV.", "substrate": {"about": "Its own lines are of a hole on one atom near the clean slab's middle, which is only 6 Å under its outermost atoms, moved by their initial-state shifts to the mean of that element's atoms there.", "binding_energy_eV": {"Zn 2p3/2": {"r²SCAN": 1025.69, "HSE06": 1025.85, "PBEsol": 1025.55}, "O 1s": {"r²SCAN": 534.95, "HSE06": 534.95, "PBEsol": 535.05}}, "electronic_permittivity_in_the_slab's_middle_in_r²SCAN": 4.3, "change_of_the_vacuum_level_from_the_clean_face's_in_r²SCAN_eV": 0.2}, "lines": [{"line": "S 2p3/2", "atom": "S1", "which_is": "S in C2H5S, bonded to C, and to Zn of the surface", "atoms_like_it_with_itself": 1, "bond_lengths_ang": {"C": [1.83], "surface Zn": [2.28]}, "hydrogen_bonds": ["accepted from O, 2.18 Å from the H", "accepted from O, 2.44 Å from the H"], "height_over_the_clean_face's_outermost_heavy_atom_ang": 0.7, "binding_energy_eV": {"r²SCAN": 166.19, "HSE06": 166.23, "PBEsol": 166.29}, "shifts": [{"from": "free EtSH's S bonded to H and C", "eV": {"r²SCAN": -2.98, "HSE06": -2.96, "PBEsol": -2.92}, "initial-state_part_in_r²SCAN_eV": -0.89, "final-state_part_in_r²SCAN_eV": -2.09}], "in_r²SCAN": {"bader_charge_without_and_with_the_hole_e": [-0.55, -0.32], "species'_gain_of_bader_electrons_with_the_hole": 0.35, "correction_for_the_hole's_images_already_included_eV": 2.86}}, {"line": "C 1s", "atom": "C2", "which_is": "C in C2H5S, bonded to 2 H, C and S", "atoms_like_it_with_itself": 1, "bond_lengths_ang": {"H": [1.09, 1.09], "C": [1.52], "S": [1.83]}, "height_over_the_clean_face's_outermost_heavy_atom_ang": 1.7, "binding_energy_eV": {"r²SCAN": 289.71, "HSE06": 289.76, "PBEsol": 289.67}, "shifts": [{"from": "free EtSH's C bonded to 2 H, C and S", "eV": {"r²SCAN": -1.83, "HSE06": -1.8, "PBEsol": -1.91}, "initial-state_part_in_r²SCAN_eV": -0.44, "final-state_part_in_r²SCAN_eV": -1.39}], "in_r²SCAN": {"bader_charge_without_and_with_the_hole_e": [0.01, -1.08], "species'_gain_of_bader_electrons_with_the_hole": 0.21, "correction_for_the_hole's_images_already_included_eV": 2.99}}, {"line": "C 1s", "atom": "C3", "which_is": "C in C2H5S, bonded to 3 H and C", "atoms_like_it_with_itself": 1, "bond_lengths_ang": {"H": [1.09, 1.09, 1.09], "C": [1.52]}, "height_over_the_clean_face's_outermost_heavy_atom_ang": 1.6, "binding_energy_eV": {"r²SCAN": 289.26, "HSE06": 289.31, "PBEsol": 289.2}, "shifts": [{"from": "free EtSH's C bonded to 3 H and C", "eV": {"r²SCAN": -1.64, "HSE06": -1.6, "PBEsol": -1.72}, "initial-state_part_in_r²SCAN_eV": -0.33, "final-state_part_in_r²SCAN_eV": -1.31}], "in_r²SCAN": {"bader_charge_without_and_with_the_hole_e": [0.06, -1.09], "species'_gain_of_bader_electrons_with_the_hole": 0.14, "correction_for_the_hole's_images_already_included_eV": 3.01}}, {"line": "Zn 2p3/2", "atom": "Zn4", "which_is": "surface Zn bonded to 3 O, and to S of the species", "atoms_like_it_with_itself": 1, "bond_lengths_ang": {"O": [1.95, 2.03, 2.04], "species S": [2.28]}, "height_over_the_clean_face's_outermost_heavy_atom_ang": -1.4, "binding_energy_eV": {"r²SCAN": 1025.74, "HSE06": 1025.87, "PBEsol": 1025.64}, "shifts": [{"from": "the substrate's own line", "eV": {"r²SCAN": 0.06, "HSE06": 0.01, "PBEsol": 0.09}, "initial-state_part_in_r²SCAN_eV": 0.19, "final-state_part_in_r²SCAN_eV": -0.13}], "in_r²SCAN": {"bader_charge_without_and_with_the_hole_e": [1.16, 1.71], "correction_for_the_hole's_images_already_included_eV": 2.68}}, {"line": "O 1s", "atom": "O5", "which_is": "surface O bonded to H and 3 Zn", "atoms_like_it_with_itself": 1, "bond_lengths_ang": {"H": [1.02], "Zn": [1.98, 2.01, 2.01]}, "hydrogen_bonds": ["donated to O, 1.58 Å from the H"], "height_over_the_clean_face's_outermost_heavy_atom_ang": -1.6, "binding_energy_eV": {"r²SCAN": 536.53, "HSE06": 536.58, "PBEsol": 536.49}, "shifts": [{"from": "the substrate's own line", "eV": {"r²SCAN": 1.58, "HSE06": 1.63, "PBEsol": 1.44}, "initial-state_part_in_r²SCAN_eV": 0.83, "final-state_part_in_r²SCAN_eV": 0.75}], "in_r²SCAN": {"bader_charge_without_and_with_the_hole_e": [-1.33, -0.84], "correction_for_the_hole's_images_already_included_eV": 2.63}}, {"line": "O 1s", "atom": "O6", "which_is": "surface O bonded to 2 H", "atoms_like_it_with_itself": 1, "bond_lengths_ang": {"H": [0.98, 0.99]}, "hydrogen_bonds": ["accepted from O, 1.58 Å from the H", "donated to O, 1.75 Å from the H", "donated to S, 2.18 Å from the H"], "height_over_the_clean_face's_outermost_heavy_atom_ang": 0.7, "binding_energy_eV": {"r²SCAN": 536.85, "HSE06": 536.89, "PBEsol": 536.75}, "shifts": [{"from": "the substrate's own line", "eV": {"r²SCAN": 1.9, "HSE06": 1.94, "PBEsol": 1.7}, "initial-state_part_in_r²SCAN_eV": 0.02, "final-state_part_in_r²SCAN_eV": 1.88}], "in_r²SCAN": {"bader_charge_without_and_with_the_hole_e": [-1.31, -0.81], "correction_for_the_hole's_images_already_included_eV": 2.85}}], "agreement_of_the_functionals": {"shifts_whose_sign_they_agree_on": 5, "shifts_whose_sign_they_disagree_on": 0, "other_shifts_within_0.1_eV_of_zero_in_one_or_more": 1, "their_mean_span": "0.13 eV, or 8% of the shifts' mean size"}, "clean_face's_top_atoms'_binding_energies_in_r²SCAN_eV": ["O bonded to H and Zn, 0.0 Å deep: 536.17", "Zn bonded to 4 O, 1.6 Å deep: 1026.02", "O bonded to 2 H and Zn, 0.0 Å deep: 537.30", "O bonded to H and 3 Zn, 1.6 Å deep: 536.60", "O bonded to 3 Zn, 1.6 Å deep: 534.72", "O bonded to 4 Zn, 2.6 Å deep: 534.95", "Zn bonded to 4 O, 2.6 Å deep: 1025.92"], "structure": {"about": "In Å, with z along the outward normal. The atoms with lines are numbered, and the rest of the species and the slab's nearest atoms follow.", "cell_ang": [[12.903, 0.0, 0.0], [0.0, 10.392, 0.0], [0.0, 0.0, 27.0]], "atoms": ["S1 0.00 0.00 0.00", "C2 -0.62 1.41 0.98", "C3 -2.13 1.55 0.95", "Zn4 -0.75 0.42 -2.11", "O5 -0.85 -3.00 -2.30", "O6 -1.87 -2.45 0.01", "H -2.45 2.40 1.56", "H -2.48 1.74 -0.07", "H -2.62 0.65 1.31", "H -0.14 2.32 0.62", "H -0.27 1.24 2.00", "H -1.26 -1.75 0.32", "H -2.70 -1.94 -0.13", "H -1.14 -2.75 -1.36", "O -0.84 2.35 -2.33", "Zn -0.85 -4.98 -2.37", "Zn -2.43 -2.23 -3.28", "Zn 0.78 -2.24 -3.20", "O -2.35 -0.29 -3.15", "O 0.81 -0.30 -3.21", "H -0.96 -6.94 -1.13", "H -4.00 2.79 -1.49", "H 2.31 -0.78 0.02", "O -1.09 -6.04 -0.69", "H -2.07 -6.01 -0.49", "H -4.11 -2.38 -1.55", "O -4.08 -1.02 -0.70", "O -4.05 2.21 -2.30", "O -3.75 -6.06 -0.70", "Zn -4.03 0.21 -2.19", "H -4.86 -0.91 -0.14", "Zn 0.76 2.90 -3.23", "O 0.82 -5.50 -3.22", "O -2.48 -5.51 -3.31", "O 2.93 -0.95 -0.70"]}, "run_times": ["the ground state of a slab in VASP, in PBEsol and then r²SCAN and then HSE06, with its answer to a field (185 atoms): 5,385 s on 16 vCPUs (AMD EPYC).", "a core hole of a slab in VASP, in PBEsol and then r²SCAN and then HSE06, 6 runs (185 atoms): 2,718 to 4,221 s each on 16 vCPUs (AMD EPYC)."]}